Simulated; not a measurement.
{"formula": "BaPt2Ga2", "space_group": "P4/nmm", "property": "Bader charges", "method": {"name": "r²SCAN, with Bader's analysis of the density", "program": "our DFT code", "known_error": "In our tests on over 100 crystals, our DFT code's and VASP's mean charges of an element differed by 0.01 e in the median, and by about 0.3 e at most, in perchlorates, where our DFT code's match a calculation with all the electrons."}, "notes": ["Sites are numbered by element in the order of the structure's list, and are given only where an element's atoms differ by 0.05 e or more.", "A Bader charge is not an oxidation state: in a salt it's usually smaller, and in an alloy it also counts how the atoms share the space.", "Our own script averages the atoms' charges, and gives any maximum of the density on a bond between two like atoms of a non-metal or metalloid to those atoms.", "Electrons between the atoms, as in an electride, count as an atom's unless the density has a maximum there.", "The values leave out spin–orbit coupling."], "caution": "The crystal's structure or ground state is in some doubt; see the notes after the results.", "structure": {"origin_choice": 2, "cell": {"a": 4.497, "c": 10.39}, "sites": [["Ba", "2c", 0.25, 0.25, 0.2467], ["Pt", "2a", 0.75, 0.25, 0], ["Pt", "2c", 0.25, 0.25, 0.6245], ["Ga", "2b", 0.75, 0.25, 0.5], ["Ga", "2c", 0.25, 0.25, 0.8811]], "relaxed_in": "r²SCAN", "starting_structure": "a calculated one from the Alexandria database"}, "values": {"mean_charges_e": {"Ba": 1.31, "Pt": -1.14, "Ga": 0.48}, "charges_of_unlike_sites_e": {"Pt1": -0.95, "Pt2": -1.32}, "mean_basin_volumes_Å3": {"Ba": 23.9, "Pt": 25.5, "Ga": 15.1}}, "ground_state": {"method": "r²SCAN", "program": "our DFT code", "energy_above_hull_meV_per_atom": 48, "magnetic_order": "none"}, "notes_on_the_results": {"notes": ["The remaining notes are on the crystal's structure and ground state.", "The crystal lies 48 meV per atom above another structure of this formula, one from the Materials Project in space group P2_1/c."]}, "run_times": {"this_property": ["Our DFT code, r²SCAN single point with Bader charges (10 atoms, 432 k-points): 41 s on 4 vCPUs (Intel Xeon)."]}}